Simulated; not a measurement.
{"film": "TiSi", "face": "TiSi(210)", "precursor": "TiCpCl3", "co_reactants": ["SiH4", "H2"], "abbreviations": {"CpH": "cyclopentadiene, C5H6", "Cp": "cyclopentadienyl, C5H5"}, "about": "A calculated cycle of thermal atomic layer deposition (ALD), in growth on one face of the film itself, so it says nothing of nucleation on another material. Its values are calculated, and use a measurement only where they say so. The precursor and the process may never have been tried, and volatility wasn't calculated. * marks an adsorbed species, (g) a gas and (s) a solid. Formulas show which atoms are joined, and no multiple bonds.", "caveat": "In rev-vdW-DF2's tests of this slab with Cl, CO and an adatom, a finer k-mesh than the energies' moved an energy of adsorption by up to 0.005 eV (0.3%), a wider cell (where the site was the same) by 0.006 eV (0.4%), and more held layers by 0.03 eV (1.6%), where the percentages are of those energies' mean size.", "series": ["Thermal ALD on TiSi(210) with SiH4 and then H2, in which the metal's precursor changes", "Thermal ALD on TiSi(210) from TiCpCl3, in which the co-reactant changes", "Thermal ALD from TiCpCl3 and SiH4 and then H2, in which the film or its face changes"], "conditions": "TiCpCl3 at 10 Pa for 2 s, then SiH4 at 100 Pa for 10 s, then H2 at 100 Pa for 10 s, each followed by 5 s in vacuum.", "method": {"slab": "The slab was cut from the crystal at rev-vdW-DF2's lattice (a = 6.520, b = 3.632, c = 4.994 Å), and is 8.2 Å thick, with its lowest 56% of atoms held and Si outermost. In rev-vdW-DF2 it had the lowest surface energy of 38 endings of 9 low-index faces that aren't polar, each in its smallest cell, at chemical potentials midway between those of the film's equilibria with its two neighbouring solids.", "dft": "Plane-wave PAW DFT in our DFT code. Each adsorbed fragment and each step was calculated alone on a slab about 11 to 14 Å wide. Learned potentials proposed poses and paths, and rev-vdW-DF2 gave the structures and the adsorbates' harmonic vibrations. r²SCAN+rVV10, optB88-vdW and RPBE are single points on those. optB88-vdW is close kin to rev-vdW-DF2, so their agreement shows little. RPBE has no dispersion, and can leave a molecule unbound on those structures, which acts as a false barrier to its landing, so its kinetics means little for bulky precursors.", "network": "The steps were listed by rule: the loss of each ligand, the scissions of small fragments, chosen transfers of H and of ligands, and the ways to volatile products. A step outside that list may be faster. A metal complex or silane that any of our cycles doses is taken only in the pose in which it lands, even where a step makes it on the face. Some have a form that is lower by 0.2 to about 2 eV, so such a step can be far too slow. A larger ligand breaks down only by the one or two routes that a rough search with the learned potential PET-MAD found easiest, and takes H in one order. That choice matters: for one Ru precursor, adding other cycles' carbon fragments cut the growth 7 to 600 times, and the precursor's own deposition thousands of times.", "rates": "Harmonic transition-state theory, on the adsorbates' own modes less a saddle's lowest, with those under 50 cm⁻¹ raised to that, and ideal gases with their full entropy. There's no tunnelling, and equivalent paths count once. Diffusion and a molecule's landing in its adsorbed state are assumed to have no barrier. An atom joins or leaves a solid, with no barrier, as a bare adatom. On a flat face a lone one usually lies well above the solid, so the last ligand may leave more easily at a real step or island. A metal atom can also do so with one of the face's O, as at a kink, and in a further run with one halogen. Either can give etching, which may or may not be real. Where DFT's layers of a compound film's own elements, or of Al or Zn, gather into islands, atoms also pass straight between those and the solids, which can speed etching as well as growth, though a step's values are a lone adatom's. Other atoms first have to leave theirs.", "simulation": "Our own mean-field rate equations, with 15 sites a nm² and nothing fitted to measurements, ran from the clean face for up to 100 cycles. Residues can go on building up for thousands, so even a growth that isn't marked as still changing may later fall, or stop. By-products never return, one with a metal, Si or B but no C or H leaves no faster than its vapour pressure in that functional allows (where it isn't also a reactant, and the calculated solids and 100 Pa of O2 can make it up; RPBE's is often many powers of ten above the others', and can give false etching), and the face keeps its structure. In a cycle, residues stay on top and block the face, and a solid that their chemical potentials favour is only noted. The precursor was also run by itself, on the steps that all its cycles on this face share, and once more with its metal's carbides, nitrides, oxides and phosphides free to grow and one atomic layer of the film within reach. Any carbon of its own can also become graphite, with no barrier, in a third such run, and in no other. In those three its own O, and its N except on a nitride, are crowded as its other fragments are. No other solid has a surface of its own, so the model can miss the growth of an oxide that ends a real window. The cycles ended sooner only where they repeated exactly, or were very slow to integrate. Any others are marked as still changing if their deposit varied by over 5% plus 0.005 atoms a nm² in the last 30, unless they swing. A swing's mean can depend on the time steps. The metal and each calculated compound of the film's two elements can grow, with no barrier to nucleation or to mixing, though a bare metal atom reaches a compound only through its pure solid, and one atomic layer of the earlier film can react in each cycle, or in the whole of a reactant's run by itself. Many windows rest on that depth. Si or B that nothing takes up stays adsorbed, so its dose limits itself by assumption. Bare foreign adatoms that are under 1e-20 a site name no solid, unless the face also holds islands of them, or bare carbon chains.", "crowding": "A fragment's binding weakens as in DFT's layers of it, or of one with the same two or more atoms other than H, and steeply beyond the densest, which a small cell can make too sharp for a large ligand. Any other, and NH3, is raised by the layer's spreading pressure times its van der Waals footprint, and if it's volatile by at most its binding. Any attraction in DFT's layers is left out, unless single atoms gather into islands. A gas with a calculated vapour pressure counts as volatile above 1e-4 Pa, a sharp switch that can itself start or stop the growth. Only this cycle's own layers lend their curves, so another cycle on this face may crowd the same fragment differently. A molecule that may lie on top of the layer takes almost no room, so one that evaporates slowly can pile up past a layer. A metal complex's saddle is raised as its reactants are, and any other by the mean of its two sides. There are no hydrogen bonds between unlike species, so NH3 and H2O are hindered too much. In 5678 of our rev-vdW-DF2 calculations of a fragment or a saddle in a layer of another, made after this rule was chosen, the mean rise was 0.52 eV, and 0.80 eV by this rule, whose mean error was 0.50 eV (77% of the rises' mean size). 40% of those layers were of O, CO, Cl or F, and 75% on pure metals. A full layer can jam, since a step's products need their whole size in it, which can give a false lack of growth. Growth can be very sensitive to those sizes: making one residue 7% smaller cut one cycle's a hundredfold, and giving fragments that differ only in H their own sizes, in place of one, moved some onsets by over 200 K, in several functionals alike. The model also assumes that H crowds only H, that bare metal atoms crowd only each other, that a co-reactant's own O, N, halogen, Si, B, Al or Zn species crowd only each other (but for O beside a halide or oxide precursor), and that all the rest crowd each other. In DFT's layers those groups do crowd each other. The assumption stands in for a real layer's defects and for reactions on top of it, so the groups' amounts can add up to more than a real face holds. One further run has a single group. Where a layer was calculated in two cells, and its lone fragment binds more strongly in the wider one than in the narrower, that gain is left out, as is any smaller repulsion."}, "checks_against_measurements": ["This model missed our pass mark against published processes (70% of each outcome right, and temperatures within 50 K, better than guessing their median and 75% in order). So did an earlier version, whose cases guided its changes. It ran at its own doses, on flat faces, and is fitted to no case, but wasn't built blind to any. Growth counted, self-limited or not, at any temperature that the paper tried, unless one foreign solid stayed favoured. The figures are rev-vdW-DF2's. Its new cases are too few for a pass. Of 6 processes that grew the metal, it grew it in 3, but all of those are just old cases with one more dose. In 6 that grew an oxide or a nitride, it grew no metal, but nothing else either. For 7 precursors, its temperatures of decomposition were a mean 219 K from the published ones (42% of the absolute temperature; +162 K with its sign), or 120 K (23%; +40 K) if their carbon can become graphite, against 85 K for guessing their median. Many of the published ones are only upper bounds, and one is disputed. On the old cases, which are no test of the changes, it grew the metal in 19 of the 24 that did (RPBE in 4, and rev-vdW-DF2 in 2 if every adsorbate crowds every other), and wrongly in 3 of the 11 that didn't. It was off by 78 K (16%; +58 K) in 18 lowest reported temperatures of growth, against 47 K for guessing, and by 267 K (50%; +255 K) in 8 of decomposition, or 126 K (24%; +37 K) with graphite, against 86 K. Temperatures outside 50 to 650 °C count as those ends, and without graphite 9 of the 15 precursors didn't decompose below 650 °C. Most of the processes that grew the metal burn the ligands of Ru, Rh or Ir, and none confirms the model's growth from a chloride, or of a silicide or an aluminide.", "The model also missed our pass mark on published processes for Co, Cu, Ni, Pt, W and four nitrides, with no silicide or aluminide among them. They were listed beforehand, but the model was then changed after runs on closely related cycles, and a few weren't calculated. In rev-vdW-DF2 it grew the metal in 13 of 15 that did (7 if every adsorbate crowds every other, and 4 in RPBE), though two of those were only a Cu precursor's own decomposition. The count stayed at 13 until more of nitrogen's steps were added, which made it 14, but that came after these results had been seen, so the gain is no test. It grew the metal in just 2 of 12 more that had been set aside as poorer tests. It grew a conducting nitride in 2 of 10 that did, and only from 450 °C. Of 28 that gave an oxide, another nitride or nothing, it wrongly grew the conductor in 11 (4 with that crowding), and nothing in 14. With O₂ or O₃ as the only co-reactant, all 12 processes of Co, Cu, Ni and W really gave oxides, but it gave the metal in 7. It was off by a mean 122 K (23% of the absolute temperature; +89 K with its sign) in 11 lowest reported temperatures of growth, most of all on the nitrides, against 79 K for guessing their median. In 11 temperatures of decomposition, many only bounds and none on Cu or Ni, it was off by 264 K (51%; +264 K), or 135 K (26%; +84 K) with graphite, against 66 K. Those figures count as 650 °C the 2 that didn't grow below that, and the 7 that didn't decompose (1 with graphite).", "Against the tabulated enthalpies of 26 whole reactions of 12 precursors (halides, carbonyls and RuO₄), for each molecule of precursor, the mean absolute error was 1.57 eV (47% of the mean size) in rev-vdW-DF2, 1.59 (47%) in r²SCAN+rVV10, 1.94 (57%) in optB88-vdW and 1.76 (52%) in RPBE. Every one was too far uphill in every method, so the methods' spread doesn't show this error. VASP repeated three of them in all but RPBE, and was a further 0.05 to 0.36 eV uphill (2% to 13% of the error). In rev-vdW-DF2, 93 differences between them of over 0.3 eV (5.1 on average) were 15% off, and 95% had the right sign. So rev-vdW-DF2 missed our pass mark (0.5 eV and 15%). For 3 that burn two precursors' ligands, the mean absolute error was 5.53 eV (8.9% of the mean size) in rev-vdW-DF2, 4.46 (7.1%) in r²SCAN+rVV10, 5.67 (9.1%) in optB88-vdW and 4.88 (7.8%) in RPBE. So rev-vdW-DF2 missed our pass mark (the same).", "Against 15 barriers of small molecules on Ru, Rh, Ir and NiAl, derived from measurements (three are those of functionals that match molecular beams, one of them RPBE), the mean absolute error was 0.41 eV (46% of the mean size) in rev-vdW-DF2, 0.50 (55%) in r²SCAN+rVV10, 0.35 (39%) in optB88-vdW and 0.16 (18%) in RPBE. On average rev-vdW-DF2 put the 7 from the gas 0.56 eV (77%) too low, the 5 splittings on the surface 0.29 eV (31%) too low and the 3 recombinations 0.28 eV (22%) too high. In rev-vdW-DF2, 29 differences between them of over 0.2 eV (0.87 on average) were 58% off, and 86% had the right sign. So rev-vdW-DF2 missed our pass mark (0.2 eV and 25%, with differences under 50% off and 85% right in sign). RPBE met it. Trends between faces are barely tested. No measured case had a halogen, a precursor or a large ligand, or was on Mo or a silicide.", "Against 9 binding energies of H, O and small molecules on Ru, Rh and Ir, derived from measurements, the mean absolute error was 0.33 eV (29% of the mean size) in rev-vdW-DF2, 0.49 (43%) in r²SCAN+rVV10, 0.33 (29%) in optB88-vdW and 0.29 (25%) in RPBE. In rev-vdW-DF2, all of them were too strong. RPBE's error is mostly that of NH₃ and two alkanes, which it binds too weakly or not at all. In rev-vdW-DF2, 7 differences between them of over 0.2 eV (0.61 on average) were 25% off, and 100% had the right sign. So rev-vdW-DF2 missed our pass mark (0.2 eV and 25%, with differences under 50% off and 85% right in sign). Trends between faces are barely tested. No measured case had a halogen, a precursor or a large ligand, or was on Mo or a compound."], "this_network": {"fragments": 74, "steps": {"with a saddle": 97, "with no saddle on their lowest proposed path": 2, "with an estimated top": 5, "dropped, since a fragment of theirs falls apart by itself": 1}, "layers": 14}, "how_steps_are_given": "Each functional's list is the reaction energy and the barrier (electronic, in eV), and log10 of the rate constant per second at 200, 300 and 400 °C. All are for the bare face, and count from reactants that lie apart, so crowding changes them. A rate is the constant times each reactant's coverage, and a landing's is for one site at its dose's pressure. The bonds and the prefactor are rev-vdW-DF2's, and the prefactor goes with the electronic barrier at 300 °C. The lists of fastest steps rank only scissions, chosen transfers and desorption, and not additions or most other reverse steps, which may be faster.", "cycle": {"simulation": "rev-vdW-DF2's at 450 °C", "outcome": "self-limited growth, off the film's composition, with solid SiC favoured", "its last cycle's balance for each Ti atom, to two figures, without traces but with side reactions, which an endless supply of gas can make huge": "3.6 TiCpCl3(g) + 2.2 SiH4(g) → TiSi2(s) + 2.6 TiCl4(g) + 0.14 CpH(g) + 0.19 SiCl2(g) + 0.97 C2H4(g) + 6.6 C2H2(g) + 2.2 CH4(g)", "route": "One closed route along that cycle's net flows, for one unit of TiSi2. Others run beside it, so its net reaction needn't be the balance. On balance this route takes up no H2.", "net": {"reaction": "4 TiCpCl3(g) + 2 SiH4(g) → TiSi2(s) + 3 TiCl4(g) + 26/3 C2H2(g) + 8/3 CH4(g)", "electronic energy, and free energy at 200, 300 and 400 °C with each gas at 1 bar, in eV": {"rev-vdW-DF2": [17.98, 11.13, 9.79, 8.45], "r²SCAN+rVV10": [19.1, 12.25, 10.91, 9.57], "optB88-vdW": [17.92, 11.06, 9.72, 8.38], "RPBE": [15.37, 8.52, 7.17, 5.83]}, "agreement": "The functionals agree on the sign at 300 °C, where they differ by up to 3.74 eV, or 40% of its mean size.", "by_other_methods": {"about": "Enthalpy at 298 K, partly from measurement. The gases and the solid's free atoms are in each method, in Gaussians, with rev-vdW-DF2's vibrations. The atoms condense by their elements' measured enthalpies of sublimation (CRC Handbook, 2000), and a compound forms from its elements in rev-vdW-DF2. It has no spin–orbit coupling, whose lowering of a heavy atom would put deposition further downhill. No rate or simulation uses it. Against the tabulated enthalpies of 12 reductions of gaseous halides and oxides by H₂, the mean absolute error was 0.46 eV (20% of the mean size) in ωB97M-V, 0.55 (23%) in ωB97M(2) and 0.35 (15%) in CCSD(T). So ωB97M-V missed our pass mark (0.5 eV and 15%). On the 26 reactions by which the slabs' methods were checked, the mean absolute error was 0.72 eV (21% of the mean size) in ωB97M-V, 0.85 (25%) in ωB97M(2) and 0.32 (9.4%) in CCSD(T). On the 3 that burn ligands, the mean absolute error was 1.68 eV (2.7% of the mean size) in ωB97M-V, 1.68 (2.7%) in ωB97M(2) and 0.32 (2.1%) in CCSD(T) (on the 1 that gave a value). No scored case had Rh or Ir.", "enthalpy_at_25_°C_eV": {"CCSD(T)": 16.41, "ωB97M-V": 16.36, "ωB97M(2)": 16.84}}}, "doses": [{"dose": "TiCpCl3", "sum": "4 TiCpCl3(g) + 4/9 C2* + 2 Si* → TiSi2(s) + 3 TiCl4(g) + 8/9 CHCHCHC* + 26/3 C2H2(g)", "steps": [{"step": "TiCpCl3(g) → TiCpCl3*", "times": "4", "rev-vdW-DF2": [-2.08, 0.0, 3.7, 3.7, 3.7], "r²SCAN+rVV10": [-2.08, 0.0, 3.7, 3.7, 3.7], "optB88-vdW": [-2.16, 0.0, 3.7, 3.7, 3.7], "RPBE": [-0.28, 0.0, 0.7, 0.4, 0.2]}, {"step": "TiCpCl3* → TiCpCl2* + Cl*", "times": "4", "rev-vdW-DF2": [-0.51, 0.13, 11.4, 11.6, 11.8], "r²SCAN+rVV10": [-0.51, 0.12, 11.5, 11.7, 11.8], "optB88-vdW": [-0.45, 0.12, 11.5, 11.7, 11.9], "RPBE": [-0.53, 0.03, 12.5, 12.5, 12.5], "bonds_at_the_saddle": "Ti–Cl 3.17 Å", "log10_prefactor": 12.7}, {"step": "TiCpCl2* → TiCpCl* + Cl*", "rev-vdW-DF2": [0.29, 0.46, 8.0, 8.9, 9.5], "r²SCAN+rVV10": [0.32, 0.43, 8.4, 9.2, 9.8], "optB88-vdW": [0.28, 0.46, 8.1, 8.9, 9.5], "RPBE": [0.08, 0.37, 9.1, 9.7, 10.2], "bonds_at_the_saddle": "Ti–Cl 3.73 Å", "log10_prefactor": 13.0}, {"step": "TiCpCl2* → TiCl2* + (Cp)*", "times": "3", "note": "Its top is the highest of several saddles.", "rev-vdW-DF2": [0.59, 1.17, 1.2, 3.3, 4.8], "r²SCAN+rVV10": [0.73, 1.23, 0.5, 2.8, 4.4], "optB88-vdW": [0.58, 1.08, 2.2, 4.1, 5.5], "RPBE": [0.48, 1.11, 1.8, 3.9, 5.3], "bonds_at_the_saddle": "Ti–C 2.38 Å", "log10_prefactor": 13.6}, {"step": "TiCpCl* → Ti(Cp)* + Cl*", "rev-vdW-DF2": [0.98, 1.02, 3.0, 4.9, 6.2], "r²SCAN+rVV10": [0.9, 0.9, 4.2, 6.0, 7.1], "optB88-vdW": [0.95, 0.95, 3.8, 5.6, 6.8], "RPBE": [0.79, 0.79, 5.5, 7.0, 8.1], "bonds_at_the_saddle": "Ti–Cl 3.59 Å", "log10_prefactor": 13.8}, {"step": "Ti(Cp)* → Ti(cyclo[CCHCHCHCH])* + H*", "rev-vdW-DF2": [0.2, 1.0, 3.3, 4.9, 6.0], "r²SCAN+rVV10": [0.4, 1.09, 2.4, 4.1, 5.4], "optB88-vdW": [0.31, 1.05, 2.7, 4.4, 5.6], "RPBE": [0.62, 1.11, 2.1, 3.9, 5.2], "bonds_at_the_saddle": "C–H 1.68 Å", "log10_prefactor": 13.7}, {"step": "Ti(cyclo[CCHCHCHCH])* → Ti* + cyclo[CCHCHCHCH]*", "rev-vdW-DF2": [1.26, 1.66, -5.1, -2.0, 0.2], "r²SCAN+rVV10": [1.23, 1.6, -4.5, -1.5, 0.6], "optB88-vdW": [1.22, 1.61, -4.6, -1.6, 0.5], "RPBE": [1.35, 1.77, -6.2, -2.9, -0.6], "bonds_at_the_saddle": "Ti–C 2.85 Å", "log10_prefactor": 12.6}, {"step": "(Cp)* → cyclo[CCHCHCHCH]* + H*", "times": "3", "rev-vdW-DF2": [-0.05, 1.41, -0.4, 1.9, 3.5], "r²SCAN+rVV10": [-0.07, 1.51, -1.5, 1.0, 2.7], "optB88-vdW": [0.05, 1.56, -2.0, 0.5, 2.4], "RPBE": [0.29, 1.73, -3.8, -0.9, 1.1], "bonds_at_the_saddle": "C–H 1.61 Å", "log10_prefactor": 14.3}, {"step": "cyclo[CCHCHCHCH]* → CHCHCHCHC*", "times": "4", "rev-vdW-DF2": [0.34, 1.72, -4.0, -0.9, 1.2], "r²SCAN+rVV10": [0.31, 1.78, -4.6, -1.4, 0.8], "optB88-vdW": [0.35, 1.73, -4.1, -1.0, 1.2], "RPBE": [0.53, 1.82, -5.0, -1.8, 0.5], "bonds_at_the_saddle": "C–C 2.02 Å", "log10_prefactor": 14.2}, {"step": "CHCHCHCHC* → CHCHCHC* + CH*", "times": "4", "rev-vdW-DF2": [0.0, 1.21, 1.0, 3.2, 4.7], "r²SCAN+rVV10": [-0.05, 1.23, 0.8, 3.0, 4.5], "optB88-vdW": [0.01, 1.23, 0.8, 2.9, 4.5], "RPBE": [0.06, 1.28, 0.2, 2.5, 4.1], "bonds_at_the_saddle": "C–C 2.21 Å", "log10_prefactor": 13.8}, {"step": "CHCHCHC* → CHCHC* + CH*", "times": "28/9", "rev-vdW-DF2": [0.58, 1.67, -3.8, -0.8, 1.3], "r²SCAN+rVV10": [0.54, 1.78, -5.0, -1.8, 0.5], "optB88-vdW": [0.54, 1.62, -3.3, -0.4, 1.7], "RPBE": [0.61, 1.73, -4.4, -1.3, 0.9], "bonds_at_the_saddle": "C–C 2.14 Å", "log10_prefactor": 13.9}, {"step": "TiCl2* + Cl* → TiCl3*", "times": "3", "rev-vdW-DF2": [-0.43, 0.21, 10.1, 10.5, 10.8], "r²SCAN+rVV10": [-0.5, 0.16, 10.6, 10.9, 11.1], "optB88-vdW": [-0.41, 0.23, 9.9, 10.3, 10.6], "RPBE": [-0.28, 0.41, 8.0, 8.7, 9.3], "bonds_at_the_saddle": "Ti–Cl 3.09 Å", "log10_prefactor": 12.3}, {"step": "TiCl3* + Cl* → TiCl4*", "times": "3", "rev-vdW-DF2": [0.14, 0.43, 7.5, 8.3, 8.9], "r²SCAN+rVV10": [0.16, 0.44, 7.4, 8.2, 8.8], "optB88-vdW": [0.16, 0.42, 7.6, 8.4, 8.9], "RPBE": [0.27, 0.58, 5.9, 7.0, 7.7], "bonds_at_the_saddle": "Ti–Cl 2.88 Å", "log10_prefactor": 12.1}, {"step": "TiCl4* → TiCl4(g)", "times": "3", "rev-vdW-DF2": [2.41, 2.41, -7.5, -3.2, -0.2], "r²SCAN+rVV10": [2.46, 2.46, -8.0, -3.6, -0.6], "optB88-vdW": [2.43, 2.43, -7.7, -3.4, -0.4], "RPBE": [0.79, 0.79, 9.8, 11.0, 11.9], "log10_prefactor": 18.0}, {"step": "CHCHC* → CHC* + CH*", "times": "28/9", "rev-vdW-DF2": [0.64, 1.4, -0.9, 1.6, 3.3], "r²SCAN+rVV10": [0.58, 1.43, -1.3, 1.3, 3.1], "optB88-vdW": [0.61, 1.38, -0.8, 1.7, 3.4], "RPBE": [0.66, 1.38, -0.8, 1.7, 3.4], "bonds_at_the_saddle": "C–C 2.10 Å", "log10_prefactor": 13.9}, {"step": "Ti* → Ti(s)", "reaction_energy_eV": {"rev-vdW-DF2": -1.12, "r²SCAN+rVV10": -0.99, "optB88-vdW": -1.12, "RPBE": -1.08}}, {"step": "1/2 Ti(s) + Si* → 1/2 TiSi2(s)", "times": "2", "reaction_energy_eV": {"rev-vdW-DF2": -1.04, "r²SCAN+rVV10": -1.15, "optB88-vdW": -0.98, "RPBE": -1.05}}, {"step": "CHC* → C2* + H*", "times": "14/3", "rev-vdW-DF2": [0.46, 1.13, 2.4, 4.3, 5.6], "r²SCAN+rVV10": [0.48, 1.2, 1.7, 3.7, 5.1], "optB88-vdW": [0.48, 1.19, 1.8, 3.8, 5.2], "RPBE": [0.57, 1.21, 1.5, 3.5, 5.0], "bonds_at_the_saddle": "C–H 1.52 Å", "log10_prefactor": 14.2}, {"step": "C2* → 2 C*", "times": "46/9", "note": "Its top isn't a converged saddle, but is held where a learned potential's was.", "rev-vdW-DF2": [0.84, 1.54, -2.5, 0.3, 2.2], "r²SCAN+rVV10": [1.05, 1.76, -4.9, -1.7, 0.6], "optB88-vdW": [0.7, 1.42, -1.2, 1.3, 3.1], "RPBE": [1.04, 1.62, -3.4, -0.4, 1.6], "log10_prefactor": 13.8}, {"step": "CH* + C* → CHC*", "times": "92/9", "rev-vdW-DF2": [-0.58, 0.5, 8.0, 8.8, 9.5], "r²SCAN+rVV10": [-0.63, 0.67, 6.1, 7.3, 8.2], "optB88-vdW": [-0.47, 0.52, 7.8, 8.7, 9.3], "RPBE": [-0.68, 0.53, 7.6, 8.5, 9.2], "bonds_at_the_saddle": "C–C 2.27 Å", "log10_prefactor": 13.2}, {"step": "CHC* + H* → C2H2*", "times": "26/3", "rev-vdW-DF2": [-0.61, 0.74, 5.6, 7.0, 7.9], "r²SCAN+rVV10": [-0.65, 0.8, 5.0, 6.4, 7.5], "optB88-vdW": [-0.61, 0.77, 5.3, 6.7, 7.7], "RPBE": [-0.71, 0.69, 6.2, 7.4, 8.3], "bonds_at_the_saddle": "C–H 1.56 Å", "log10_prefactor": 13.5}, {"step": "C2H2* → C2H2(g)", "times": "26/3", "rev-vdW-DF2": [2.58, 2.58, -9.7, -5.0, -1.7], "r²SCAN+rVV10": [2.73, 2.73, -11.3, -6.3, -2.9], "optB88-vdW": [2.46, 2.46, -8.4, -4.0, -0.8], "RPBE": [1.79, 1.79, -1.3, 1.9, 4.2], "log10_prefactor": 17.7}]}, {"dose": "SiH4", "sum": "8/9 CHCHCHC* + 2 SiH4(g) → 8/9 CHCHC* + 40/9 H2(g) + 4/9 C2* + 2 Si*", "steps": [{"step": "CHCHCHC* → CHCHC* + CH*", "times": "8/9", "values": "as above"}, {"step": "SiH4(g) → SiH4*", "times": "2", "rev-vdW-DF2": [-1.13, 0.0, 5.2, 5.1, 5.1], "r²SCAN+rVV10": [-1.2, 0.0, 5.2, 5.1, 5.1], "optB88-vdW": [-1.04, 0.0, 5.2, 5.1, 5.1], "RPBE": [-0.48, 0.0, 5.2, 5.1, 5.1]}, {"step": "SiH4* → SiH3* + H*", "times": "2", "rev-vdW-DF2": [-0.07, 0.27, 11.2, 11.6, 11.9], "r²SCAN+rVV10": [-0.09, 0.32, 10.7, 11.2, 11.5], "optB88-vdW": [-0.02, 0.3, 10.9, 11.4, 11.7], "RPBE": [0.03, 0.3, 11.0, 11.4, 11.7], "bonds_at_the_saddle": "Si–H 2.15 Å", "log10_prefactor": 14.0}, {"step": "SiH3* → SiH2* + H*", "times": "2", "rev-vdW-DF2": [0.07, 0.23, 11.3, 11.6, 11.9], "r²SCAN+rVV10": [0.11, 0.27, 10.8, 11.2, 11.6], "optB88-vdW": [0.09, 0.26, 10.9, 11.3, 11.6], "RPBE": [0.13, 0.25, 11.0, 11.4, 11.7], "bonds_at_the_saddle": "Si–H 1.98 Å", "log10_prefactor": 13.6}, {"step": "SiH2* → SiH* + H*", "times": "2", "rev-vdW-DF2": [0.24, 0.61, 7.6, 8.7, 9.4], "r²SCAN+rVV10": [0.31, 0.66, 7.2, 8.3, 9.1], "optB88-vdW": [0.26, 0.64, 7.3, 8.4, 9.2], "RPBE": [0.34, 0.63, 7.5, 8.6, 9.3], "bonds_at_the_saddle": "Si–H 2.12 Å", "log10_prefactor": 14.1}, {"step": "SiH* → Si* + H*", "times": "2", "rev-vdW-DF2": [-0.08, 0.28, 10.8, 11.2, 11.5], "r²SCAN+rVV10": [-0.12, 0.32, 10.4, 10.9, 11.3], "optB88-vdW": [-0.01, 0.36, 9.9, 10.5, 10.9], "RPBE": [-0.06, 0.32, 10.3, 10.8, 11.2], "bonds_at_the_saddle": "Si–H 2.03 Å", "log10_prefactor": 13.7}, {"step": "2 H* → H2*", "times": "40/9", "rev-vdW-DF2": [0.11, 0.74, 6.3, 7.6, 8.5], "r²SCAN+rVV10": [0.14, 0.79, 5.8, 7.2, 8.2], "optB88-vdW": [0.07, 0.74, 6.3, 7.6, 8.6], "RPBE": [-0.01, 0.69, 6.8, 8.0, 8.9], "bonds_at_the_saddle": "H–H 1.36 Å", "log10_prefactor": 14.1}, {"step": "H2* → H2(g)", "times": "40/9", "rev-vdW-DF2": [0.38, 0.38, 11.3, 11.9, 12.2], "r²SCAN+rVV10": [0.42, 0.42, 10.9, 11.5, 12.0], "optB88-vdW": [0.36, 0.36, 11.6, 12.1, 12.4], "RPBE": [0.17, 0.17, 13.0, 13.1, 13.1], "log10_prefactor": 15.2}, {"step": "CHC* → C2* + H*", "times": "8/9", "values": "as above"}, {"step": "C2* → 2 C*", "times": "4/9", "values": "as above"}, {"step": "CH* + C* → CHC*", "times": "8/9", "values": "as above"}]}, {"dose": "H2", "sum": "8/9 CHCHC* + 40/9 H2(g) → 8/3 CH4(g)", "steps": [{"step": "CHCHC* → CHC* + CH*", "times": "8/9", "values": "as above"}, {"step": "H2(g) → H2*", "times": "40/9", "rev-vdW-DF2": [-0.38, 0.0, 5.8, 5.7, 5.7], "r²SCAN+rVV10": [-0.42, 0.0, 5.8, 5.7, 5.7], "optB88-vdW": [-0.36, 0.0, 5.8, 5.7, 5.7], "RPBE": [-0.17, 0.0, 5.1, 5.0, 5.0]}, {"step": "H2* → 2 H*", "times": "40/9", "rev-vdW-DF2": [-0.11, 0.64, 7.4, 8.4, 9.1], "r²SCAN+rVV10": [-0.14, 0.65, 7.3, 8.3, 9.0], "optB88-vdW": [-0.07, 0.67, 7.1, 8.1, 8.8], "RPBE": [0.01, 0.71, 6.7, 7.8, 8.6], "bonds_at_the_saddle": "H–H 1.36 Å", "log10_prefactor": 14.0}, {"step": "CHC* + H* → C2H2*", "times": "8/9", "values": "as above"}, {"step": "C2H2* → 2 CH*", "times": "8/9", "rev-vdW-DF2": [0.45, -0.1, 2.3, 4.0], "r²SCAN+rVV10": [0.38, 1.39, -0.7, 1.8, 3.6], "optB88-vdW": [0.38, 1.33, 0.0, 2.3, 4.0], "RPBE": [0.45, 1.37, -0.4, 2.0, 3.7], "bonds_at_the_saddle": "C–C 2.15 Å", "log10_prefactor": 14.1}, {"step": "CH* + H* → CH2*", "times": "8/3", "rev-vdW-DF2": [-0.31, 0.65, 6.4, 7.6, 8.5], "r²SCAN+rVV10": [-0.3, 0.73, 5.5, 6.9, 7.9], "optB88-vdW": [-0.31, 0.7, 5.9, 7.2, 8.1], "RPBE": [-0.37, 0.62, 6.8, 7.9, 8.7], "bonds_at_the_saddle": "C–H 1.65 Å", "log10_prefactor": 13.3}, {"step": "CH2* + H* → CH3*", "times": "8/3", "rev-vdW-DF2": [0.0, 0.87, 4.0, 5.6, 6.8], "r²SCAN+rVV10": [0.0, 0.96, 3.1, 4.9, 6.1], "optB88-vdW": [-0.01, 0.9, 3.7, 5.4, 6.5], "RPBE": [-0.13, 0.82, 4.6, 6.1, 7.2], "bonds_at_the_saddle": "C–H 1.71 Å", "log10_prefactor": 13.3}, {"step": "CH3* + H* → CH4*", "times": "8/3", "rev-vdW-DF2": [-0.4, 0.74, 6.3, 7.7, 8.6], "r²SCAN+rVV10": [-0.43, 0.77, 5.9, 7.4, 8.4], "optB88-vdW": [-0.48, 0.7, 6.7, 8.0, 8.9], "RPBE": [-0.74, 0.55, 8.2, 9.3, 10.0], "bonds_at_the_saddle": "C–H 1.69 Å", "log10_prefactor": 14.1}, {"step": "CH4* → CH4(g)", "times": "8/3", "rev-vdW-DF2": [0.25, 0.25, 12.0, 12.2, 12.4], "r²SCAN+rVV10": [0.29, 0.29, 11.5, 11.9, 12.1], "optB88-vdW": [0.27, 0.27, 11.7, 12.1, 12.3], "RPBE": [-0.12, 0.0, 13.0, 13.1, 13.1], "log10_prefactor": 14.4}]}]}, "competing_reactions": {"fastest_steps_of_each_reactant_and_ligand": {"TiCpCl3*": [{"step": "TiCpCl3* → TiCpCl2* + Cl*", "values": "as above"}, {"step": "TiCpCl3* + SiH3* → TiCpCl2* + SiH3Cl*", "rev-vdW-DF2": [-0.3, 0.23, 9.9, 10.3, 10.6], "r²SCAN+rVV10": [-0.27, 0.25, 9.7, 10.1, 10.5], "optB88-vdW": [-0.18, 0.26, 9.6, 10.1, 10.4], "RPBE": [-0.24, 0.24, 9.9, 10.3, 10.6], "bonds_at_the_saddle": "Ti–Cl 3.62 Å, Cl–Si 2.77 Å", "log10_prefactor": 12.4}, {"step": "TiCpCl3* + Si* → TiCpCl2* + SiCl*", "note": "Its top is the highest of several saddles.", "rev-vdW-DF2": [-0.27, 0.59, 6.0, 7.1, 7.9], "r²SCAN+rVV10": [-0.18, 0.65, 5.4, 6.6, 7.5], "optB88-vdW": [-0.21, 0.63, 5.6, 6.8, 7.6], "RPBE": [-0.2, 0.55, 6.5, 7.5, 8.2], "bonds_at_the_saddle": "Ti–Cl 2.98 Å, Cl–Si 2.25 Å", "log10_prefactor": 12.3}, {"step": "TiCpCl3* → TiCpCl3(g)", "rev-vdW-DF2": [2.08, 2.08, -3.1, 0.6, 3.1], "r²SCAN+rVV10": [2.08, 2.08, -3.1, 0.5, 3.1], "optB88-vdW": [2.16, 2.16, -4.0, -0.1, 2.5], "RPBE": [0.28, 0.28, 13.0, 13.1, 13.1], "log10_prefactor": 18.9}], "SiH4*": [{"step": "SiH4* → SiH3* + H*", "values": "as above"}, {"step": "SiH4* → SiH4(g)", "rev-vdW-DF2": [1.13, 1.13, 4.7, 6.7, 8.1], "r²SCAN+rVV10": [1.2, 1.2, 4.1, 6.2, 7.6], "optB88-vdW": [1.04, 1.04, 5.8, 7.6, 8.8], "RPBE": [0.48, 0.48, 11.7, 12.5, 13.0], "log10_prefactor": 16.7}, {"step": "SiH4* + Cl* → SiH3* + HCl*", "note": "Its top isn't a converged saddle, but is held where a learned potential's was.", "rev-vdW-DF2": [1.17, 0.2, 2.7, 4.5], "r²SCAN+rVV10": [1.17, 1.4, -0.5, 2.2, 4.1], "optB88-vdW": [1.27, 1.39, -0.3, 2.3, 4.2], "RPBE": [1.15, 1.3, 0.6, 3.1, 4.8], "log10_prefactor": 14.5}], "H2*": [{"step": "H2* → H2(g)", "values": "as above"}, {"step": "H2* → 2 H*", "values": "as above"}, {"step": "H2* + Cl* → HCl* + H*", "rev-vdW-DF2": [1.13, 1.37, -1.1, 1.2, 2.9], "r²SCAN+rVV10": [1.12, 1.4, -1.4, 1.0, 2.7], "optB88-vdW": [1.22, 1.46, -2.0, 0.5, 2.2], "RPBE": [1.14, 1.39, -1.4, 1.0, 2.7], "bonds_at_the_saddle": "H–H 1.10 Å, H–Cl 1.50 Å", "log10_prefactor": 13.3}], "(Cp)*": [{"step": "(Cp)* → cyclo[CCHCHCHCH]* + H*", "values": "as above"}]}, "the_precursor_alone": {"about": "One dose and purge of the precursor on the clean face at 400 °C, in rev-vdW-DF2's simulation.", "gases_given_off_less_taken_up_per_nm2": {"TiCpCl3(g)": -3.3, "TiCl4(g)": 2.5, "H2(g)": 2.3, "C2H2(g)": 0.13, "HCl(g)": 0.028}, "left_on_each_nm2": {"CHCHCHC*": 3.2, "CHCHC*": 0.77, "C2*": 0.32, "Si*": 0.13, "Ti(cyclo[CCHCHCHCH])*": 0.11}, "one_of_its_routes": "TiSi(s) + TiCpCl3(g) → 1/4 Ti5Si4(s) + 3/4 TiCl4(g) + CHCHCHC* + 1/3 CHCHC* + 2/3 H2(g)", "steps": [{"step": "TiCpCl3(g) → TiCpCl3*", "values": "as above"}, {"step": "TiCpCl3* → TiCpCl2* + Cl*", "times": "1/4", "values": "as above"}, {"step": "TiCpCl3* → Ti(cyclo[CCHCHCHCH])Cl3* + H*", "times": "3/4", "rev-vdW-DF2": [-0.32, 1.13, 2.3, 4.2, 5.5], "r²SCAN+rVV10": [-0.22, 1.12, 2.5, 4.3, 5.6], "optB88-vdW": [-0.17, 1.18, 1.8, 3.7, 5.1], "RPBE": [0.26, 1.19, 1.7, 3.6, 5.0], "bonds_at_the_saddle": "C–H 1.63 Å", "log10_prefactor": 14.1}, {"step": "Ti(cyclo[CCHCHCHCH])Cl3* → TiCl3* + cyclo[CCHCHCHCH]*", "times": "3/4", "rev-vdW-DF2": [-0.08, 0.18, 10.9, 11.3, 11.5], "r²SCAN+rVV10": [-0.13, 0.18, 11.0, 11.4, 11.6], "optB88-vdW": [-0.07, 0.15, 11.3, 11.6, 11.8], "RPBE": [-0.3, 0.02, 12.7, 12.7, 12.8], "bonds_at_the_saddle": "Ti–C 3.80 Å", "log10_prefactor": 12.9}, {"step": "TiCpCl2* → TiCpCl* + Cl*", "times": "1/4", "values": "as above"}, {"step": "TiCpCl* → Ti(Cp)* + Cl*", "times": "1/4", "values": "as above"}, {"step": "Ti(Cp)* → Ti(cyclo[CCHCHCHCH])* + H*", "times": "1/4", "values": "as above"}, {"step": "Ti(cyclo[CCHCHCHCH])* → Ti* + cyclo[CCHCHCHCH]*", "times": "1/4", "values": "as above"}, {"step": "cyclo[CCHCHCHCH]* → CHCHCHCHC*", "values": "as above"}, {"step": "CHCHCHCHC* → CHCHCHC* + CH*", "values": "as above"}, {"step": "TiCl3* + Cl* → TiCl4*", "times": "3/4", "values": "as above"}, {"step": "TiCl4* → TiCl4(g)", "times": "3/4", "values": "as above"}, {"step": "CH* → C* + H*", "times": "1/3", "rev-vdW-DF2": [0.73, 1.45, -1.3, 1.2, 3.0], "r²SCAN+rVV10": [0.9, 1.58, -2.7, 0.0, 2.0], "optB88-vdW": [0.7, 1.51, -1.9, 0.7, 2.6], "RPBE": [0.94, 1.52, -2.1, 0.6, 2.4], "bonds_at_the_saddle": "C–H 1.68 Å", "log10_prefactor": 14.0}, {"step": "CH* + C* → CHC*", "times": "1/3", "values": "as above"}, {"step": "CHC* + CH* → CHCHC*", "times": "1/3", "rev-vdW-DF2": [-0.64, 0.76, 4.7, 6.1, 7.1], "r²SCAN+rVV10": [-0.58, 0.85, 3.7, 5.3, 6.4], "optB88-vdW": [-0.61, 0.78, 4.5, 6.0, 7.0], "RPBE": [-0.66, 0.73, 5.1, 6.4, 7.4], "bonds_at_the_saddle": "C–C 2.10 Å", "log10_prefactor": 12.8}, {"step": "2 H* → H2*", "times": "2/3", "values": "as above"}, {"step": "H2* → H2(g)", "times": "2/3", "values": "as above"}, {"step": "Ti* → Ti(s)", "times": "1/4", "values": "as above"}, {"step": "5 TiSi(s) → Ti5Si4(s) + Si*", "times": "1/5", "reaction_energy_eV": {"rev-vdW-DF2": 0.77, "r²SCAN+rVV10": 0.93, "optB88-vdW": 0.72, "RPBE": 0.78}}, {"step": "1/2 Ti(s) + Si* → 1/2 TiSi2(s)", "times": "1/2", "values": "as above"}, {"step": "5/6 TiSi2(s) → 1/6 Ti5Si4(s) + Si*", "times": "3/10", "reaction_energy_eV": {"rev-vdW-DF2": 0.4, "r²SCAN+rVV10": 0.43, "optB88-vdW": 0.32, "RPBE": 0.41}}]}, "by_thermodynamics": {"about": "Each reactant's most favourable overall reaction by itself or with the film, whatever its rate, among the calculated solids and this network's gases, by rev-vdW-DF2's free energy at 300 °C.", "TiCpCl3": {"reaction": "19/2 TiSi(s) + TiCpCl3(g) → 19/4 TiSi2(s) + 5 TiC(s) + 3/4 TiCl4(g) + 5/2 H2(g)", "electronic energy, and free energy at 200, 300 and 400 °C with each gas at 1 bar, in eV": {"rev-vdW-DF2": [-2.34, -4.24, -4.49, -4.74], "r²SCAN+rVV10": [-2.04, -3.94, -4.19, -4.45], "optB88-vdW": [-2.19, -4.09, -4.34, -4.6], "RPBE": [-0.49, -2.38, -2.64, -2.89]}, "agreement": "The functionals agree on the sign at 300 °C, where they differ by up to 1.85 eV, or 47% of its mean size."}, "SiH4": {"reaction": "TiSi(s) + SiH4(g) → TiSi2(s) + 2 H2(g)", "electronic energy, and free energy at 200, 300 and 400 °C with each gas at 1 bar, in eV": {"rev-vdW-DF2": [-0.32, -0.86, -0.96, -1.06], "r²SCAN+rVV10": [-0.2, -0.74, -0.84, -0.94], "optB88-vdW": [-0.1, -0.64, -0.74, -0.84], "RPBE": [-0.08, -0.61, -0.71, -0.82]}, "agreement": "The functionals agree on the sign at 300 °C, where they differ by up to 0.25 eV, or 31% of its mean size."}, "H2": "none"}, "decomposition_in_the_gas": {"method": "Single points in Gaussian bases in our DFT code, on PBE0-D3(BJ) structures, for the single steps that a search with the learned potential OrbMol-v2 found likeliest. Saddles have transition-state theory's rates, and bonds that break without one a ceiling, from rejoining at every collision. The rates are for 10 Pa of the vapour in 100 Pa of N2, and are forward ones alone, so less is lost where the products rejoin. Surfaces, chains and routes of several steps aren't counted, and can be far faster. Against 5 measured rates of silanes' and aluminium alkyls' eliminations at high pressure, the rates were off by a mean factor of 18.1 in ωB97M-V, 19.8 in PBE0-D3(BJ) and 86.0 in r²SCAN-D4. As free-energy barriers, in ωB97M-V, 8 differences between them of over 0.2 eV (0.68 on average) were 29% off, and 100% had the right sign. So ωB97M-V missed our pass mark (tenfold, with differences under 50% off and 85% right in sign). No transition metal's rate was checked, nor the slowing at low pressure. These rates aren't in the simulation.", "TiCpCl3": {"fastest_at_400_°C": "TiCpCl3 → TiCl3 + Cp", "doubts": ["Some of these results are doubtful; see the notes after them."], "log10 of a ceiling on the calculated channels' forward rate per second at 200, 300 and 400 °C": {"ωB97M-V": [-12.3, -6.8, -3.0], "PBE0-D3(BJ)": [-13.6, -7.9, -3.9], "r²SCAN-D4": [-15.0, -9.1, -4.9], "ωB97M(2)": [-17.0, -10.7, -6.3], "CCSD(T)": [-16.8, -10.5, -6.1]}, "notes_on_the_results": {"doubts": ["ωB97M-V's energy of TiCpCl3 → TiCl3 + Cp is 40 kJ/mol below CCSD(T)'s 346 (both electronic), so the main value is unsure."]}}, "SiH4": {"fastest_at_400_°C": "SiH4 → SiH2 + H2", "doubts": ["This molecule is one of the check's. At 837 °C and high pressure, ωB97M-V's rate for single molecules is 7.4 times too slow."], "log10 of the calculated channels' forward rate per second at 200, 300 and 400 °C": {"ωB97M-V": [-13.9, -9.4, -6.3], "PBE0-D3(BJ)": [-14.8, -10.2, -6.9], "r²SCAN-D4": [-15.2, -10.5, -7.2], "ωB97M(2)": [-14.9, -10.2, -7.0], "CCSD(T)": [-14.4, -9.8, -6.7]}}, "H2": {"fastest_at_400_°C": "H2 → 2 H", "log10 of a ceiling on the calculated channels' forward rate per second at 200, 300 and 400 °C": {"ωB97M-V": [-39.8, -31.6, -25.8], "PBE0-D3(BJ)": [-38.0, -30.1, -24.5], "r²SCAN-D4": [-39.4, -31.3, -25.6], "ωB97M(2)": [-39.8, -31.6, -25.8], "CCSD(T)": [-40.2, -31.9, -26.1]}}}}, "simulated_growth": {"about": "Simulated every 25 °C. Growth is the metal's atoms a nm² in the last cycle, and counts from 0.15. It's unlimited, as in chemical vapour deposition, if it's over 30 or if a dose of the precursor by itself still deposits over a quarter as much after 200 to 1,900 s of it, on the shared steps, which lack any traps or routes that this cycle's add. That deposit may then still be changing, by tenfold or more. What one reactant deposits otherwise is named at about that share, and etching is a net loss of the metal. Such rates assume an endless supply of gas. Self-limited growth needn't be saturated, since the cycle may clear the residues that stop a reactant by itself. A window is where growth is self-limited, the metal's share of the deposit is within 9 at.% of the film's, the precursor doesn't go on depositing with its residues, and no foreign solid is named. One is named only if it's favoured at the end of every dose (in unlimited growth, of the precursor's), among the elements and the incomplete set of compounds, nearly all binary, that were calculated. The face also has to hold over one atom a nm² of each of its foreign elements, even if only in whole ligands, so a solid may be favoured within a window too. Of several, the one that gains most for each of its atoms is named, though another may be more stable. All four functionals put every checked deposition from a halide, a carbonyl or RuO4 too far uphill, by about half of its enthalpy's mean size, so a lack of growth, or etching, may be false even where they agree.", "doubt": "The precursor's carbon has no sink in the model's main runs, so any that stays shuts the face, and limits the growth by assumption. A lack of deposition by the precursor alone, or a window's upper end, is therefore no sign that it's stable. In the other limit, if its carbon can also become graphite with no barrier, which may be too easy, the precursor alone first goes on depositing at 350 °C in rev-vdW-DF2. Only bare C atoms and chains become graphite, so any other fragments can jam the face, and delay that by over 100 K. At 375 to 400 °C in rev-vdW-DF2; 400 °C in r²SCAN+rVV10; 375 to 400 °C in optB88-vdW the cycles don't settle, but swing, and their mean is given. Such swings need the model's uniform layer, and may not be real.", "rev-vdW-DF2": {"outcomes": {"50 to 75 °C": "no growth of TiSi", "100 to 425 °C": "no growth of TiSi, with solid SiC favoured", "450 to 500 °C": "self-limited growth, off the film's composition, with solid SiC favoured", "525 to 650 °C": "self-limited growth, off the film's composition"}, "°C": [100, 150, 200, 250, 300, 350, 400], "Ti in a cycle": [0, 0, 0, 0, 0.025, 0.043, 0.071], "Si in a cycle": [0, 0, 0, 0.0072, 0.05, 0.086, 0.14], "Ti from the precursor alone, with no sink for its carbon": [0, 0, 0, 0, 0, 0, 0], "Ti from the precursor alone, if its residues can form solids, and its carbon graphite, with no barrier": [0, 0, 0, 0, 0.037, 0.47, 1.5], "where_the_layer_swings_from_cycle_to_cycle_so_that_the_last_ones'_mean_is_given": "375 to 425 °C", "C left in broken ligands by its first dose": [0, 0.08, 1.9, 6.8, 8.7, 14, 16], "at_400_°C_where_the_cycles_give_no_growth": {"left_on_each_nm2": {"Si*": 15, "C2*": 3.8, "CHCHCHC*": 0.056}}}, "r²SCAN+rVV10": {"outcomes": {"50 to 100 °C": "no growth of TiSi", "125 to 325 °C": "no growth of TiSi, with solid SiC favoured", "350 to 450 °C": "self-limited growth, off the film's composition, with solid SiC favoured", "475 to 650 °C": "self-limited growth, off the film's composition"}, "°C": [100, 150, 200, 250, 300, 350, 400], "Ti in a cycle": [0, 0, 0, 0, 0.025, 0.26, 0.36], "Si in a cycle": [0, 0, 0, 0, 0.051, 0.53, 0.71], "Ti from the precursor alone, with no sink for its carbon": [0, 0, 0, 0, 0.0075, 0, 0], "Ti from the precursor alone, if its residues can form solids, and its carbon graphite, with no barrier": [0, 0, 0, 0, 0, 0.081, 0.84], "where_the_layer_swings_from_cycle_to_cycle_so_that_the_last_ones'_mean_is_given": "400 to 425 °C", "C left in broken ligands by its first dose": [0.054, 0.37, 3.9, 6.7, 7.2, 9.2, 14], "at_325_°C_where_the_cycles_give_no_growth": {"left_on_each_nm2": {"Si*": 15, "TiCpCl*": 1.1, "CHCHCHC*": 0.75, "TiCpCl2*": 0.34}, "most_limiting_step": "Ti(cyclo[CCHCHCHCH])* → Ti* + cyclo[CCHCHCHCH]*, in the dose and purge of SiH4. Its barrier on the bare face is 1.60 eV. Made ten times faster both ways, it raises the growth a few cycles later from 0.085 to 0.15, the most of 33 tried that pile up no residue. Over the last 20 of 200 more cycles the mean growth is 0.15 with that haste, and 0.085 without. It makes a bare adatom, which real growth may not need."}}, "optB88-vdW": {"outcomes": {"50 °C": "no growth of TiSi", "75 to 400 °C": "no growth of TiSi, with solid SiC favoured", "425 to 475 °C": "self-limited growth, off the film's composition, with solid SiC favoured", "500 to 650 °C": "self-limited growth, off the film's composition"}, "°C": [100, 150, 200, 250, 300, 350, 400], "Ti in a cycle": [0, 0, 0, 0, 0.017, 0.039, 0.093], "Si in a cycle": [0, 0, 0, 0.0063, 0.033, 0.078, 0.19], "Ti from the precursor alone, with no sink for its carbon": [0, 0, 0, 0, 0.023, 0, 0.0075], "Ti from the precursor alone, if its residues can form solids, and its carbon graphite, with no barrier": [0, 0, 0, 0, 0.023, 0.29, 1.5], "where_the_layer_swings_from_cycle_to_cycle_so_that_the_last_ones'_mean_is_given": "375 to 400 °C", "C left in broken ligands by its first dose": [0, 0.12, 2.3, 6.8, 7.7, 11, 15], "at_400_°C_where_the_cycles_give_no_growth": {"left_on_each_nm2": {"Si*": 15, "C2*": 3.8}}}, "RPBE": {"outcomes": {"50 to 100 °C": "no growth of TiSi", "125 to 300 °C": "no growth of TiSi, with solid SiC favoured", "325 to 500 °C": "no growth of TiSi", "525 to 650 °C": "self-limited growth, off the film's composition"}, "°C": [100, 150, 200, 250, 300, 350, 400], "Ti in a cycle": [0, 0, 0, 0, 0.007, 0.016, 0.024], "Si in a cycle": [0, 0, 0, 0, 0.014, 0.032, 0.048], "Ti from the precursor alone, with no sink for its carbon": [0, 0, 0, 0, 0, 0.014, 0.0083], "Ti from the precursor alone, if its residues can form solids, and its carbon graphite, with no barrier": [0, 0, 0, 0, 0, 0.018, 0.024], "C left in broken ligands by its first dose": [0, 0, 0, 0.02, 0.17, 0.34, 0.42], "at_400_°C_where_the_cycles_give_no_growth": {"left_on_each_nm2": {"Si*": 14}, "most_limiting_step": "TiCl3* + Cl* → TiCl4*, in the dose and purge of TiCpCl3. Its barrier on the bare face is 0.58 eV. Made ten times faster both ways, it raises the growth a few cycles later from 0.024 to 0.079, the most of 30 tried that pile up no residue. Over the last 20 of 200 more cycles the mean growth is 0.079 with that haste, and 0.024 without."}}, "rev-vdW-DF2, if every adsorbate crowds every other": {"50 to 100 °C": "no growth of TiSi", "125 to 375 °C": "no growth of TiSi, with solid SiC favoured", "400 to 550 °C": "no growth of TiSi", "575 to 650 °C": "no growth of TiSi; the precursor by itself deposits more if its residues can form TiC"}, "rev-vdW-DF2, if a metal atom can join or leave the film with one halogen, as at a kink": {"50 to 75 °C": "no growth of TiSi", "100 to 425 °C": "no growth of TiSi, with solid SiC favoured", "450 to 500 °C": "self-limited growth, off the film's composition, with solid SiC favoured", "525 to 650 °C": "self-limited growth, off the film's composition"}}, "one_simulated_cycle": {"about": "Cycle 8 of rev-vdW-DF2's simulation at 450 °C, on each nm². Only the largest amounts are given.", "doses": [{"dose": "TiCpCl3", "gases_given_off_less_taken_up": {"C2H2(g)": 1.3, "TiCpCl3(g)": -1.3, "TiCl4(g)": 0.92, "H2(g)": 0.54, "SiCl2(g)": 0.067}, "left_after_its_purge": {"Si*": 14, "C2*": 3.2, "CHCHCHC*": 0.62, "CHCHC*": 0.36}, "change_in_solids": {"TiSi2(s)": 0.35}}, {"dose": "SiH4", "gases_given_off_less_taken_up": {"H2(g)": 1.9, "SiH4(g)": -0.77, "C2H2(g)": 0.75}, "left_after_its_purge": {"Si*": 15, "C2*": 4.0, "CHCHC*": 0.091, "CHCHCHC*": 0.076}, "change_in_solids": {}}, {"dose": "H2", "gases_given_off_less_taken_up": {"H2(g)": -2.4, "CH4(g)": 0.78, "C2H4(g)": 0.34, "C2H2(g)": 0.24, "CpH(g)": 0.048}, "left_after_its_purge": {"Si*": 15, "C2*": 3.2}, "change_in_solids": {}}]}, "simulated_window_up_to_400_°C": {"rev-vdW-DF2": "none", "r²SCAN+rVV10": "none", "optB88-vdW": "none", "RPBE": "none", "agreement": "No functional has one.", "rev-vdW-DF2, if every adsorbate crowds every other": "none", "rev-vdW-DF2, if a metal atom can join or leave the film with one halogen, as at a kink": "none", "self-limited growth, without the window's other conditions": {"rev-vdW-DF2": "none", "r²SCAN+rVV10": "350 to 400 °C", "optB88-vdW": "none", "RPBE": "none"}}}